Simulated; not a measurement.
{"series": "Core levels of the products of the adsorption of the compounds MF3 on amorphous InGaZnO₄ with 6.9 OH per nm²", "what_changes": "the central atom M", "about": "These values are gathered from the members' own records, and the series may have further members that aren't given here. A pair of members is compared in the methods that have both. The methods disagree on it if two put it in opposite orders, each by more than any stated margin, and it's otherwise too close to tell if one is within that margin. Signs are counted likewise. A percentage is null where the mean size is within the margin. Agreement between methods doesn't show that they're right.", "quantities": [{"quantity": "F 1s binding energy from the clean face's vacuum level, in eV", "methods_and_checks": ["Plane-wave PAW DFT in VASP 6.6.1, as the difference of total energies with and without a core hole, corrected on a surface for the hole's periodic images. Each functional takes the same structure, which r²SCAN+rVV10 in our DFT code relaxed, mostly from a learned potential's proposal. Each element's binding energies are tied to one measured line, so the functionals' agreement on their size shows little, and it's their changes between members that test them. The runs have a frozen core, and on our test molecules r²SCAN's 2p shifts of Al, Si, P and S were on average 6 to 7% larger than all-electron PySCF's, by up to 0.6 eV, and some metals' were off by as large a share or more. A small shift whose initial- and final-state parts nearly cancel can be off by a larger one. A member with unlike atoms of an element gives the sort that its note names. Unless the quantity names an element, that atom can be of another element from one member to the next, as the one that binds comes first. Outside metals each face has its own zero, its vacuum level, so a change of binding energy between faces includes that of their potentials, and spectra wouldn't show it as it stands. Members can differ in their site and coverage, and their own records have the known errors."], "members": [{"member": "NF3", "note": "1s of F, bonded to Zn and Ga of the surface; its sort is unchecked against measurements", "r²SCAN": 689.88, "HSE06": 689.83, "PBEsol": 689.8}, {"member": "ClF3", "note": "1s of F, bonded to In of the surface; the mean of 1 at 687.77 and 1 at 688.26 in r²SCAN; its sort is unchecked against measurements", "r²SCAN": 688.01, "HSE06": 687.94, "PBEsol": 688.02}], "agreement": {"margin": 0.1, "all methods": {"on_each_member's_sign": {"agree": 2, "disagree": 0}, "on_each_pair's_order": {"agree": 1, "disagree": 0}}, "HSE06 against r²SCAN": {"on_each_member's_sign": {"agree": 2, "disagree": 0}, "on_each_pair's_order": {"agree": 1, "disagree": 0}, "mean_difference": -0.06, "mean_absolute_difference_as_percent_of_the_mean_size": 0.0, "mean_absolute_difference_in_changes_between_members_as_percent_of_their_mean_size": 1.1}, "PBEsol against r²SCAN": {"on_each_member's_sign": {"agree": 2, "disagree": 0}, "on_each_pair's_order": {"agree": 1, "disagree": 0}, "mean_difference": -0.035, "mean_absolute_difference_as_percent_of_the_mean_size": 0.0, "mean_absolute_difference_in_changes_between_members_as_percent_of_their_mean_size": 4.8}}}]}